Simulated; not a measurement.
{"formula": "BiZn2SbO6", "space_group": "R3", "property": "spin–orbit splittings at the band edges", "method": {"name": "r²SCAN with spin–orbit coupling", "program": "dft", "known_error": "In our tests on 11 semiconductors with no atom heavier than tellurium, r²SCAN's split-off energies were typically 5% under the measured ones (in Carrier and Wei, arXiv:cond-mat/0403409), while its gaps are usually too narrow, and its spin splittings have had only one test against measurement (Sakano et al., arXiv:1205.3005)."}, "notes": ["The bands, and so the gap, were made self-consistent with spin–orbit coupling, with no atom moved.", "Coordinates of k are in the reciprocal axes of the conventional cell.", "The remaining notes are on the crystal's structure and ground state.", "With spin–orbit coupling a gap in r²SCAN is usually too narrow, so it needn't be nearer the real one than the gap without."], "structure": {"cell": {"a": 5.329, "c": 16.085}, "sites": [["Bi", "3a", 0, 0, 0], ["Zn", "3a", 0, 0, 0.2034], ["Zn", "3a", 0, 0, 0.79], ["Sb", "3a", 0, 0, 0.5177], ["O", "9b", 0.0012, 0.6907, 0.5876], ["O", "9b", 0.0294, 0.3424, 0.1171]], "relaxed_in": "r²SCAN", "starting_structure": "a calculated one from the Alexandria database"}, "values": {"r²SCAN_gap_without_the_coupling_eV": 2.79, "r²SCAN_gap_with_the_coupling_eV": 2.6, "valence_top_at": "zone-boundary point k = (0, 0.5, 1)", "conduction_bottom_at": "near k = (0, 0.01, 1.49)", "valence_spin_splitting_meV": 0, "valence_spin_splitting_coefficient_α_eV_Å": 0.1, "conduction_spin_splitting_meV": 8, "conduction_spin_splitting_coefficient_α_eV_Å": 0.27}, "ground_state": {"method": "r²SCAN", "program": "dft", "energy_above_hull_meV_per_atom": 60, "magnetic_order": "none"}, "notes_on_the_results": {"notes": ["Without the coupling, neither edge is a threefold level that lies clear of the other bands, so no split-off energy is given.", "Spins at the valence edge: the band's two branches lie within 1 meV of each other. Near the zone-boundary point k = (0, 0.5, 1) they part by 2αk, with a linear coefficient α of 0.10 eV Å roughly along [3 −1 −1], under 0.05 roughly along [3 2 1], and next to nothing at right angles to both. The spins mix Rashba's pattern with a radial one. Their component along any one axis makes up at most 89% of their squared length, with each direction of k weighted by its splitting squared. The points that are equivalent to it, or nearly, have other axes, and over them all the share is 49%. Rashba's pattern makes up 64% of the spins' squared length, with the same weights.", "Spins at the conduction edge: the band's two branches lie 7.7 meV apart. The edge lies 0.015 Å⁻¹ from the zone-boundary point k = (0, 0, 1.5), where time reversal makes them meet, and 1.7 meV lower than the band there. Near that point they part by 2αk, with a linear coefficient α of 0.27 eV Å across [0 0 1] and 0.07 along it. The spins circle round the point at right angles to k, in Rashba's pattern. Their component along any one axis makes up at most 49% of their squared length, with each direction of k weighted by its splitting squared. Rashba's pattern makes up 96% of the spins' squared length, with the same weights.", "The remaining notes are on the crystal's structure and ground state.", "Without spin–orbit coupling, a wide gap in r²SCAN of an oxide of Bi is typically within about 10% of the measured edge of absorption."]}, "run_times": {"this_property": ["r²SCAN+SOC single point with band energies (10 atoms, 81 k-points, with a search for the band edges over many further k-points): 19 s on 16 vCPUs (AMD EPYC)."]}}